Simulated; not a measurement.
{"fragment": "CH2OH", "formula": "CH3O", "covered_by": "(EtCp)*, 2 in the cell, or 1.3 a nm²", "abbreviations": {"EtCp": "ethylcyclopentadienyl, C7H9"}, "face": "Ru(0001)", "about": "Part of a network of reactions for the thermal atomic layer deposition of Ru on itself. The slab was cut from the crystal at rev-vdW-DF2's lattice (a = 2.711, c = 4.276 Å), and is 6.4 Å thick, with its lowest 50% of atoms held. In rev-vdW-DF2's tests of this slab with Cl, CO and an adatom, a finer k-mesh than the energies' moved an energy of adsorption by up to 0.01 eV (0.5%), a wider cell (where the site was the same) by 0.01 eV (0.6%), and more held layers by 0.07 eV (3.3%), where the percentages are of those energies' mean size.", "method": "Plane-wave PAW DFT in our DFT code. rev-vdW-DF2 made the structures and vibrations, from starts that learned potentials proposed, and r²SCAN+rVV10, optB88-vdW and RPBE are single points on those structures. optB88-vdW is close kin to rev-vdW-DF2, so their agreement shows little. RPBE has no dispersion, so it binds large fragments too weakly, to the slab and to each other. A star marks what is adsorbed. Energies are electronic, with no zero-point energy unless they say so. PET-MAD ran with D3 dispersion. The slab is Ru100, with its lowest 50 atoms held, in a cell of 1.59 nm² by 25 Å, with a dipole correction. Its k-mesh is 2×2 shifted for structures and 3×3 shifted for energies, which are extrapolated from a Gaussian smearing of 0.2 eV. Each energy had a search for lower electronic states. rev-vdW-DF2's also tested for a magnet, and the other methods have spin only where it found one. In a bond or a structure the slab's atoms are marked (s) and the layer's (l), and z is from the slab's highest atom under the layer alone. Atoms count as bonded within 1.22 times the sum of their covalent radii plus 0.1 Å, and hollows of different stacking aren't told apart. Wavenumbers are with the slab held still, so by the reduced mass the stretch of a bond to one of its atoms is too low, by up to about half where that atom is much the lighter. The layer is held still too, so the stretch of a heavy atom's bond to one of its light atoms can be several times too low. The layer's copies are spectators, and whatever the equation names is added to them. Every structure has that same count, which stay whole on the slab but are arranged anew, and its energy is taken against the layer alone, as its own search arranged it, which needn't be the lowest way. What is added can squeeze the spectators into the rest of a small cell, which can cost more than on a wide face at this coverage. Only a metal atom that is added, bare or in a complex, may bond to spectators, and not if one of its ligands is their like. Any other bond to one counts as another species, and so as another step. Whether such a layer would form, or last at a process's temperature, isn't tested here.", "the_layer_alone_in_rev-vdW-DF2": {"copies_by_their_bonds": {"C to 1 Ru (×5)": 2}}, "known_errors": ["Against 9 binding energies of H, O and small molecules on Ru, Rh and Ir, derived from measurements, the mean absolute error was 0.33 eV (29% of the mean size) in rev-vdW-DF2, 0.49 (43%) in r²SCAN+rVV10, 0.33 (29%) in optB88-vdW and 0.29 (25%) in RPBE. In rev-vdW-DF2, all of them were too strong. RPBE's error is mostly that of NH₃ and two alkanes, which it binds too weakly or not at all. In rev-vdW-DF2, 7 differences between them of over 0.2 eV (0.61 on average) were 25% off, and 100% had the right sign. So rev-vdW-DF2 missed our pass mark (0.2 eV and 25%, with differences under 50% off and 85% right in sign). Trends between faces are barely tested. No measured case had a halogen, a precursor or a large ligand, or was on Mo or a compound.", "That check is of clean faces. Among spectators only two values were checked, water's binding among O on Ru and CO's barrier to burning among O on Rh (with 0.44 of a layer, against the measured 0.5), and the mean absolute error was 0.18 eV (20% of the mean size) in rev-vdW-DF2, 0.33 (37%) in r²SCAN+rVV10, 0.18 (21%) in optB88-vdW and 0.27 (30%) in RPBE. These are too few for a pass.", "A lower arrangement may exist. A fragment that is no step's reactant has seldom had such a start.", "Of 161 random states and tops on covered faces, a search twice as long from another seed found one lower by over 0.1 eV for 29 (18%), by 1.12 eV at most, and only a higher one for 25. It found one for 1 of the 2 that had none.", "In 14 random cases with no spin in the narrower cells, VASP's r²SCAN+rVV10 gave the saddles' heights over their two ends within 0.008 eV of this program's on average (1.0% of their mean size), and 0.04 eV at worst."], "search": "The learned potential PET-MAD relaxed 73 starts, and then 32 changes to the lowest. Some were set aside, as a spectator broke up (5 starts); it bonded to a spectator (2 starts). Another learned potential relaxed the lowest again. DFT relaxed 4 of the proposed structures.", "reaction": "CH4(g) + H2O(g) → CH2OH* + 1.5 H2(g)", "its_energy_eV": {"covered": {"rev-vdW-DF2": 0.85, "r²SCAN+rVV10": 0.8, "optB88-vdW": 0.9, "RPBE": 1.91, "range": "1.11 eV, 100% of their mean size (0.10 eV without RPBE)", "signs": "agree"}, "clean": {"rev-vdW-DF2": 0.78, "r²SCAN+rVV10": 0.74, "optB88-vdW": 0.83, "RPBE": 1.71}}, "rise_from_the_clean_face_eV": {"rev-vdW-DF2": 0.07, "r²SCAN+rVV10": 0.06, "optB88-vdW": 0.07, "RPBE": 0.2, "range": "0.14 eV, of values near zero (0.01 eV without RPBE)", "signs": "agree"}, "in_rev-vdW-DF2": {"bonded": "C to 2 Ru; O to 1 Ru", "bonded_on_the_clean_face": "C to 2 Ru; H to 1 Ru; O to 1 Ru", "bonds_to_the_slab_Å": {"C1–Ru(s)": [2.13, 2.44], "O4–Ru(s)": [2.31]}, "own_bonds_Å": {"C1–H2": 1.15, "C1–H3": 1.1, "C1–O4": 1.48, "O4–H5": 0.99}, "bader_charge_e": -0.31, "bader_charges_e": {"C1": 0.13, "H2": -0.02, "H3": 0.05, "O4": -1.02, "H5": 0.54}, "work_function_eV": {"the_layer_alone": 4.08, "with_it": 3.9}, "wavenumbers_cm-1": "140 179 257 283 446 521 581 809 1030 1176 1232 1371 2478 2933 3420", "to_the_nearest_spectators_Å": ["O4–H(l) 2.37", "H5–H(l) 3.57"], "structure_Å": "C1 0.00 0.00 1.75; H2 -0.78 0.82 1.90; H3 -0.27 -0.73 2.54; O4 1.26 0.68 2.11; H5 1.94 -0.03 2.17; Ru(s) 0.23 -1.11 -0.05; Ru(s) -1.11 1.17 -0.08; Ru(s) 1.65 1.17 -0.11; H(l) 0.33 2.81 2.58; H(l) 5.17 1.51 2.30"}, "notes": ["Some of the clean face's values are from a cell of another width."], "run_times": ["a search for a fragment's layers with the learned potential PET-MAD (244 atoms): 4,527 s on 16 vCPUs (AMD EPYC).", "anneals by molecular dynamics, and relaxations with a learned potential, and not DFT (132 atoms): 118 s on one shared H100.", "relaxations with a learned potential, and not DFT, 2 runs (132 to 137 atoms): 2 to 3 s each on one shared H100.", "rev-vdW-DF2 relaxation of a slab in our DFT code, 8 runs (132 to 137 atoms): 328 to 856 s each on 16 vCPUs (AMD EPYC, Intel Xeon).", "rev-vdW-DF2 single point on a slab in our DFT code, with a search for lower electronic states, 5 runs (132 to 137 atoms): 70 to 1,253 s each on 16 vCPUs (AMD EPYC, Intel Xeon).", "a search for a fragment's poses with the learned potential PET-MAD (105 atoms): 283 s on 16 vCPUs (Intel Xeon).", "a search for a fragment's poses among spectators with the learned potential PET-MAD (137 atoms): 460 s on 16 vCPUs (Intel Xeon).", "r²SCAN+rVV10 single point on a slab in our DFT code, with a search for lower electronic states, 2 runs (132 to 137 atoms): 493 to 1,544 s each on 16 vCPUs (Intel Xeon).", "optB88-vdW single point on a slab in our DFT code, with a search for lower electronic states, 2 runs (132 to 137 atoms): 136 to 393 s each on 16 vCPUs (AMD EPYC, Intel Xeon).", "RPBE single point on a slab in our DFT code, with a search for lower electronic states, 2 runs (132 to 137 atoms): 94 to 130 s each on 16 vCPUs (Intel Xeon).", "rev-vdW-DF2 force constants of an adsorbate by finite differences in our DFT code (137 atoms): 1,358 s on 16 vCPUs (Intel Xeon)."]}